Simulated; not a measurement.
{"formula": "VMnAl", "space_group": "P3m1", "property": "magnetic ordering temperature, exchange couplings and magnons", "method": {"name": "r²SCAN linear response, with a classical Monte Carlo", "program": "The DFT code and UppASD 6.0.2"}, "notes": ["The spins are turned slightly, with all the electrons free to relax, and the energy is mapped on E = −Σ J e·e over pairs of unit vectors, so a positive J favours parallel spins.", "The Curie–Weiss temperature is much rougher than an ordering temperature, and can have the wrong sign where couplings compete.", "A coupling's neighbours are the number of such pairs that an atom of its first site has, on average.", "The remaining notes are on the crystal's structure and ground state.", "r²SCAN can give a metal moments that are too large, or that the real one lacks, and can choose the wrong order.", "r²SCAN's large moments on V made several metals' volumes over 5% too large in our tests."], "caution": "Some of these results are doubtful; see the notes after them.", "values": {"neel_temperature_K": 1700, "mean_field_temperature_K": 2620, "curie_weiss_temperature_K": -2050, "model_keeps_the_order": true, "magnon_bandwidth_meV": 856, "fastest_magnon_speed_km_per_s": 91, "slowest_magnon_speed_km_per_s": 65, "mean_spins_with_what_they_induce_μB": {"V": 1.85, "Mn": 2.68}, "chief_couplings": [{"pair": "V–Mn", "distance_Å": 2.54, "neighbours": 3, "spins": "opposed", "J_meV": -185.8}, {"pair": "V–Mn", "distance_Å": 3.14, "neighbours": 3, "spins": "parallel", "J_meV": -12.8}, {"pair": "V–Mn", "distance_Å": 4.12, "neighbours": 3, "spins": "parallel", "J_meV": 17.0}, {"pair": "V–V", "distance_Å": 2.64, "neighbours": 2, "spins": "opposed", "J_meV": -90.7}, {"pair": "Mn–Mn", "distance_Å": 2.64, "neighbours": 2, "spins": "opposed", "J_meV": 37.8}, {"pair": "Mn–Mn", "distance_Å": 5.28, "neighbours": 2, "spins": "parallel", "J_meV": 18.6}]}, "structure": {"cell": {"a": 4.244, "c": 2.638}, "sites": [["V", "1a", 0, 0, 0], ["Mn", "1b", "1/3", "2/3", 0.2546], ["Al", "1c", "2/3", "1/3", 0.5919]], "relaxed_in": "r²SCAN", "starting_structure": "a calculated one from the Alexandria database"}, "ground_state": {"method": "r²SCAN", "program": "dft", "energy_above_hull_meV_per_atom": null, "magnetic_order": "antiferromagnetic"}, "notes_on_the_results": {"notes": ["In this calculation it is a metal.", "All of one atom's couplings add up to: V +791, Mn +539 meV. In such a sum each counts as positive where it favours this order. The model fades them out between 12 and 24 Å, and each sum is of the faded ones, though the chief couplings are given whole. In the model, parallel spins lie 638 meV per spin above this order, with the structure held.", "In the model this order is stable against every small turn, so no spiral, canting or other order lies lower.", "The magnons are from linear spin-wave theory without anisotropy. The higher magnons would be broadened by the electrons' spin flips.", "The response is on a k-mesh of 1,152 points, with a smearing of 0.1 eV.", "A metal's distant couplings converge slowly. In our test on 142 metals of up to 16 atoms, by the force theorem, a k-mesh 1.5 times as fine, with the couplings faded out by 36 Å, changed the mean-field temperature by a median 1%. It changed those stiffnesses and magnon speeds that we would give as values by a median 3%, and one in ten by over 14%, and it reversed the order's stability against small turns in 9 of the metals.", "The remaining notes are on the crystal's structure and ground state.", "The energy above the hull isn't given, since it didn't pass our checks."]}, "run_times": {"this_property": ["r²SCAN single point (6 atoms, 240 k-points, spin-polarised, light settings): 8 s on 4 vCPUs (Intel Xeon).", "r²SCAN single point with exchange couplings (6 atoms, 1,152 k-points, spin-polarised): 34 min on 4 vCPUs (Intel Xeon).", "UppASD, classical Heisenberg Monte Carlo temperature scan with the model's ground state and spin waves (4 spins and 5,700 couplings per cell, supercells of some thousands of spins): 11 min on 4 vCPUs (AMD EPYC).", "Together these used 3.0 vCPU-hours."]}}